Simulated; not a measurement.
{"formula": "Y5PtCu2", "space_group": "I4/mcm", "property": "magnetic ground state among collinear orders", "method": {"name": "r²SCAN", "program": "dft", "known_error": "On metals with no moment on V to Ni or in an f shell in our tests, it told rightly whether a magnet has a net moment or is an antiferromagnet in 4 of 7, gave moments to 7 of 18 that have no magnetic order, and made weak magnets' moments several times too large. Its competing phases and elements may have used any of our builds. Put on one zero, their energies agreed within 0.13 meV per atom in nine of ten, but about one magnetic run in fifty ended in another state."}, "notes": ["The moments are spins alone, and a site's is that within a sphere whose radius is about 0.4 of its atom's shortest bond.", "A label such as Y2 counts that element's sites, in the structure's order.", "The values with spin–orbit coupling rest on a further run, with no atom moved and the spins started along c. All the others leave it out.", "The polarisation is averaged over about 0.1 eV."], "caution": "Some of these results are doubtful; see the notes after them.", "structure": {"cell": {"a": 7.055, "c": 15.437}, "sites": [["Y", "4c", 0, 0, 0], ["Y", "16l", 0.174, 0.674, 0.1503], ["Pt", "4a", 0, 0, 0.25], ["Cu", "8h", 0.3804, 0.8804, 0]], "relaxed_in": "r²SCAN", "starting_structure": "a calculated one from the Alexandria database"}, "values": {"magnetic_order": "ferromagnetic", "kind_of_order_is_decided_in_this_method": false, "net_moment_μB_per_formula_unit": 1.64, "magnetisation_T": 0.099, "site_moments_μB": {"Y2": 0.14, "Pt": 0.05}, "spin_polarisation_at_fermi_level_percent": 18, "with_spin_orbit": {"net_spin_moment_μB_per_formula_unit": 1.48}, "without_it_on_the_same_k_points": {"net_spin_moment_μB_per_formula_unit": 1.66}, "list_of_orders": [{"order": "parallel spins", "energy_meV_per_magnetic_atom": 0}, {"order": "no moments", "energy_meV_per_magnetic_atom": 8.3}]}, "ground_state": {"method": "r²SCAN", "program": "dft", "energy_above_hull_meV_per_atom": 41}, "notes_on_the_results": {"notes": ["By their coarse meshes of k-points, the list's energies can be several meV off.", "The magnetic order is undecided, since a rougher run with opposed spins, which are slight within the atomic spheres, ended near or below parallel spins and wasn't followed up. The values are for the lowest of the other states. DFT often gives a metal weak moments that the real one lacks, so this one's may not be real.", "No state is clearly lower than this one, of those found from eight collinear starts. The list's distances and energies, per magnetic atom, are from rougher runs with fewer k-points, on the structure relaxed from parallel spins. With the full k-points, and relaxed only where that promised a gain, the best other state lies 6.9 meV per magnetic atom higher. One rougher run, whose opposed spins are slight within the atomic spheres, ended 1.7 meV per magnetic atom below parallel spins, and isn't counted among the other states. So parallel spins may lead by less or not at all. The atoms that count as magnetic here are 4/5 of the Y."]}}